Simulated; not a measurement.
{"formula": "BaCaGeSe4", "space_group": "P2_1/m", "property": "large polarons", "method": {"name": "r²SCAN+rVV10, by Fröhlich's model and Feynman's solution of it, from the band masses, the Born charges and the vibrations at Γ, with the response to a field in r²SCAN", "program": "dft", "known_error": "In our tests on six simple semiconductors and halides, the electrons' coupling lay within 20% of the value that follows from measurements in five (listed by Devreese, arXiv:cond-mat/0004497) and was half of it in CuCl (whose measured phonon we took from memory), and holes, edges of d or f bands and compounds of Pb, Bi or Po weren't tested."}, "notes": ["Spin–orbit coupling is left out. Where an edge is made of the levels of Se, other than s levels, it can change that carrier's mass severalfold, and the other values change with the mass.", "Masses are in electron masses, at the polar phonons' energy from each band edge, and α is the Fröhlich coupling. The model leaves out short-range forces, which can trap a carrier whatever its α.", "Here k is in the reciprocal vectors of the cell that is given.", "The remaining notes are on the crystal's structure and ground state.", "The gap in r²SCAN+rVV10 is typically 20 to 30% too narrow, by our tests."], "caution": "Some of these results are doubtful; see the notes after them.", "values": {"electron_frohlich_coupling": null, "electron_polaron_binding_meV": null, "electron_polaron_mass_m_e": null, "hole_frohlich_coupling": null, "hole_polaron_binding_meV": null, "hole_polaron_mass_m_e": null, "mean_longitudinal_polar_phonon_meV": null}, "structure": {"cell": {"a": 6.888, "b": 7.008, "c": 8.628, "beta": 107.53}, "sites": [["Ba", "2e", 0.2515, 0.25, 0.0622], ["Ca", "2e", 0.2369, 0.25, 0.5585], ["Ge", "2e", 0.7802, 0.25, 0.6819], ["Se", "2e", 0.575, 0.25, 0.4137], ["Se", "2e", 0.5924, 0.25, 0.869], ["Se", "4f", 0.0062, 0.5088, 0.7316]], "relaxed_in": "r²SCAN+rVV10", "starting_structure": "a calculated one from the Alexandria database"}, "ground_state": {"method": "r²SCAN+rVV10", "program": "dft", "energy_above_hull_meV_per_atom": 31, "magnetic_order": "none"}, "notes_on_the_results": {"notes": ["A vibration at Γ is imaginary, at 51i cm⁻¹, so the crystal would distort. That vibration's kinetic energy is 76% Se and 19% Ca.", "ε∞ is 5.61. What follows is for the undistorted crystal, and leaves out any vibration that stays imaginary with the long wave's own field. By the others, 1/ε∞ − 1/ε₀, as a mean over directions, is 0.0923. The longitudinal polar modes that screen most lie between 9 and 39 meV. One mean stands for them only roughly. Of all this, only ε∞ counts as a value.", "Electrons, at the zone-boundary point k = (0.5, 0, 0): the conductivity mass is 0.64, and α uses ⟨√m⟩² = 0.70. Summed over the polar modes, α is 1.98, and with a mean phonon of 21 meV the length √(ħ/2mω) is 15.9 Å. The polaron is bound by 43.7 meV, and its mass is 0.99. With the band's anisotropy, the coupling is taken to add to the polaron's mass as α = 2.25 would in a round band. By direction and band, the masses run from about 0.44 to 1.8 or more, so one mass stands for them only roughly. Another valley at the zone-boundary point k = (0, 0, 0.5), 0.08 eV further from the gap, is left out. None of these numbers for the electrons counts as a value, since the crystal would distort.", "Holes, at Γ: the conductivity mass is 0.54, and α uses ⟨√m⟩² = 0.76. Summed over the polar modes, α is 2.04, and with a mean phonon of 22 meV the length √(ħ/2mω) is 15.2 Å. The polaron is bound by 45.8 meV, and its mass is 1.0. With the band's anisotropy, the coupling is taken to add to the polaron's mass as α = 3.01 would in a round band. By direction and band, the masses run from about 0.22 to 2.1 or more, so one mass stands for them only roughly. None of these numbers for the holes counts as a value, since the crystal would distort."]}, "run_times": {"this_property": ["r²SCAN+rVV10 finite-difference Γ-point phonons with their ground state (14 atoms, 40 k-points): 4.0 min on 16 vCPUs (Intel Xeon).", "r²SCAN DFPT permittivity and Born charges with their ground state (14 atoms, 40 k-points, 108-point k-mesh for the density and further k-points of its own for the field's response): 2.4 min on 16 vCPUs (Intel Xeon).", "r²SCAN+rVV10 single point with band energies, 2 runs (14 atoms, 24 k-points, bands at 105 k-points): 18 to 19 s each on 16 vCPUs (Intel Xeon).", "r²SCAN+rVV10 single point with band energies, 3 runs (14 atoms, 24 k-points, bands at 5 k-points): 15 to 26 s each on 4 vCPUs (Intel Xeon), summing to 61 s.", "Together these used 2.0 vCPU-hours."]}}